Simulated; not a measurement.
{"formula": "C26H24MnN6O2S2", "space_group": "P-1", "property": "surface energy and band edges", "of": {"face": "(0 0 1)", "termination": "half a plane of Mn, with H at 0.43 Å, CN at 0.83 Å, N at 1.02 Å, C at 1.39 Å, C2H at 1.53 Å and HN at 1.83 Å beneath it as cut"}, "method": {"name": "r²SCAN+rVV10 on a slab, with HSE06 for the band edges that are marked so", "program": "dft", "known_error": "Magnets with a gap are untested, and on ten faces of other crystals ionisation energies were on average 0.8 eV too low in r²SCAN and 0.4 eV off in HSE06, and up to 1.7 and 1.1 too low."}, "notes": ["The slab was started in the crystal's magnetic order, and no other was tried at the face.", "The band edges are the crystal's own, and leave out the face's states in the gap.", "Layers, chains or molecules can stay where the learned potential left them, with forces under the limit, so the outer atoms' moves are unsure.", "The moments are sizes, for each element's outermost atoms, however deep those lie. Each is within a sphere whose radius is about 0.4 of its atom's shortest bond, so a change in that bond at the face changes the value by that alone.", "The cut leaves half of one plane on each side, and a face that ends in a whole plane can have very different values.", "The cut breaks 4.2 N–Mn (2.14 to 2.20 Å) and 2.1 Mn–S (2.73 Å) bonds per nm², for the two new faces together.", "The slab's atoms weren't shaken in DFT, so any distortion that orders the orbitals at the face may have been missed. In our tests with a U on six faces whose ions have a choice of orbitals, shaking lowered two surface energies, by 12 and 23%.", "The slab is bare and stoichiometric. A learned potential (PET-OMat) chose its cut and starting positions, from which r²SCAN+rVV10 relaxed it, with its middle held. A reconstruction may have been missed.", "The remaining notes are on the crystal's structure and ground state.", "Without a U, the gap in r²SCAN+rVV10 of a compound with moments on an open d shell can be several times too narrow.", "r²SCAN+rVV10 can choose the wrong magnetic order, or give one to a crystal that really has none."], "caution": "Some of these results are doubtful; see the notes after them.", "structure": {"cell": {"a": 5.661, "b": 8.641, "c": 12.666, "alpha": 85.59, "beta": 84.66, "gamma": 74.27}, "sites": [["N", "2i", 0.0202, 0.7663, 0.9374], ["N", "2i", 0.0537, 0.4276, 0.1468], ["N", "2i", 0.3253, 0.8913, 0.0809], ["H", "2i", 0.049, 0.4536, 0.3599], ["H", "2i", 0.1208, 0.3624, 0.6933], ["H", "2i", 0.1324, 0.05, 0.2771], ["H", "2i", 0.1994, 0.6235, 0.1531], ["H", "2i", 0.2626, 0.2033, 0.5751], ["H", "2i", 0.3058, 0.7966, 0.7], ["H", "2i", 0.3328, 0.2089, 0.1208], ["H", "2i", 0.3018, 0.4034, 0.8566], ["H", "2i", 0.3733, 0.4385, 0.208], ["H", "2i", 0.3937, 0.6457, 0.9656], ["H", "2i", 0.4161, 0.0536, 0.4127], ["H", "2i", 0.4646, 0.6558, 0.5332], ["Mn", "1a", 0, 0, 0], ["C", "2i", 0.0667, 0.5609, 0.311], ["C", "2i", 0.064, 0.1177, 0.3474], ["C", "2i", 0.113, 0.7183, 0.4685], ["C", "2i", 0.1465, 0.279, 0.1104], ["C", "2i", 0.1372, 0.2033, 0.5153], ["C", "2i", 0.1832, 0.7977, 0.639], ["C", "2i", 0.1871, 0.5153, 0.2017], ["C", "2i", 0.1861, 0.5189, 0.8791], ["C", "2i", 0.2206, 0.6399, 0.3683], ["C", "2i", 0.2292, 0.6401, 0.9313], ["C", "2i", 0.2239, 0.1191, 0.4241], ["C", "2i", 0.2719, 0.7188, 0.5465], ["C", "2i", 0.4957, 0.9067, 0.1216], ["O", "2i", 0.4326, 0.6351, 0.3357], ["S", "2i", 0.2717, 0.0683, 0.8223]], "relaxed_in": "r²SCAN+rVV10", "starting_structure": "a measured one from the Crystallography Open Database", "slab": {"atoms": 244, "thickness_A": 25.2, "surface_cell": {"a": 8.95, "b": 11.32, "gamma": 68.3}}}, "values": {"surface_energy_J_per_m2": 0.58, "ionisation_energy_eV": 5.24, "electron_affinity_eV": 3.41, "ionisation_energy_hse06_eV": 6.34, "electron_affinity_hse06_eV": 2.95, "gap_at_face_eV": 1.62, "empty_surface_states_below_conduction_bottom_eV": 0.21, "tensile_surface_stress_averaged_over_directions_N_per_m": -0.1, "outer_atoms_move_out_from_slab_middle_A": {"Mn": -1.01}, "moment_within_spheres_of_topmost_atoms_μB": {"Mn": 3.8}, "their_moment_within_spheres_in_the_crystal_μB": {"Mn": 4.11}}, "ground_state": {"method": "r²SCAN+rVV10", "program": "dft", "energy_above_hull_meV_per_atom": 207, "magnetic_order": "antiferromagnetic"}, "notes_on_the_results": {"notes": ["Relaxing moves Mn atoms by up to 1.0 Å, so the values are of a face that has rearranged, and may no longer end as it was cut.", "The remaining notes are on the crystal's structure and ground state.", "Its volume ends 7% smaller than in the measured structure from which it began. The calculation leaves out thermal and zero-point expansion."]}, "run_times": {"this_property": ["The learned potential PET-OMat, first guess at the structure, which DFT may not use (122 atoms): 70 s on 4 vCPUs (AMD EPYC).", "The learned potential PET-OMat, screening and relaxations of candidate slabs, 2 runs: 10 s (at most 96 atoms) and 8.1 min (at most 200 atoms, 2 faces) on 16 vCPUs (Intel Xeon).", "r²SCAN+rVV10 relaxation in a fixed cell, 2 runs (4 k-points, spin-polarised, cell with vacuum): 2.8 min (122 atoms, 14 steps) and 5.5 min (244 atoms, 12 steps) on 16 vCPUs (AMD EPYC).", "r²SCAN+rVV10 single point, 4 runs (spin-polarised): from 24 s (122 atoms, 12 k-points) to 2.6 min (244 atoms, 6 k-points, cell with vacuum) on 16 vCPUs (AMD EPYC), summing to 4.7 min.", "r²SCAN+rVV10 single point with band energies, 2 runs (spin-polarised): 23 s (122 atoms, 8 k-points, bands at 1 k-point) and 6.3 min (244 atoms, 6 k-points, bands at 17 k-points, cell with vacuum) on 16 vCPUs (AMD EPYC).", "HSE06 single point with band energies (122 atoms, 4 k-points, bands at 1 k-point, spin-polarised): 54 s on 32 vCPUs (AMD EPYC).", "HSE06 single point (122 atoms, 4 k-points, spin-polarised, cell with vacuum): 3.9 min on 16 vCPUs (AMD EPYC).", "Together these used 9.1 vCPU-hours."]}}